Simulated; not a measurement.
{"formula": "AcSnF7", "space_group": "P2_1", "property": "refractive index and optical absorption", "method": {"name": "r²SCAN by independent particles, moved to HSE06's gap, without excitons, local fields, phonons or spin–orbit coupling", "program": "dft", "known_error": "In our tests on 54 crystals with direct gaps over 1.2 eV, it missed the refractive index measured below the gap by 3% on average, while Abbe numbers were about a quarter too high, and absorption near the edge was often only half the measured."}, "notes": ["The onsets rest on HSE06's gap, which is too narrow in such halides, and leave out excitons, which lower a real edge and so take back part of that error. In our tests on five, that gap lay from 1.5 eV under the measured edge of absorption to 0.3 above it.", "The remaining notes are on the crystal's structure and ground state.", "The gap of a halide in r²SCAN is typically 25 to 35% too narrow, by our tests."], "structure": {"cell": {"a": 6.508, "b": 5.816, "c": 8.639, "beta": 101.76}, "sites": [["Ac", "2a", 0.1651, 0, 0.188], ["Sn", "2a", 0.3049, 0.0121, 0.7212], ["F", "2a", 0.07, 0.7966, 0.7158], ["F", "2a", 0.0779, 0.6473, 0.0389], ["F", "2a", 0.1101, 0.2754, 0.7059], ["F", "2a", 0.2595, -0.0012, 0.4895], ["F", "2a", 0.3523, 0.0281, 0.954], ["F", "2a", 0.4859, 0.2621, 0.2608], ["F", "2a", 0.4656, 0.7327, 0.2776]], "relaxed_in": "r²SCAN", "starting_structure": "a guess, made by putting other elements into another crystal's structure, and relaxing or resizing it with learned potentials"}, "values": {"refractive_index_at_long_wavelengths": 1.44, "electronic_permittivity": 2.07, "refractive_index_at_589_nm": 1.45, "birefringence_at_long_wavelengths": 0.008, "birefringence_at_589_nm": 0.008, "abbe_number": 90, "onset_of_direct_absorption_at_1_per_μm_eV": 7.81, "onset_above_band_gap_eV": 0.26, "onset_of_direct_absorption_at_10_per_μm_eV": 8.51, "direct_absorption_at_589_nm_per_μm": 0, "efficiency_of_an_ideal_solar_cell_0.5_μm_thick_by_direct_absorption_percent": 0.0}, "ground_state": {"method": "r²SCAN", "program": "dft", "energy_above_hull_meV_per_atom": 0, "magnetic_order": "none"}, "notes_on_the_results": {"notes": ["Every transition is moved up by 1.36 eV, which makes the least direct gap 7.57 eV, as in HSE06. That is also its band gap, to within 0.02 eV.", "The transition across r²SCAN's least direct gap, at Γ, is weak: its Kane energy 2|p|²/m is 0.07 eV, as a mean over polarisations. The first transition at that point whose mean Kane energy is 1 eV or more lies 1.09 eV higher.", "Some polarisation reaches 1 per μm at 7.76 eV, and at 8.20 eV all of them do, a spread of 0.44 eV. The first polarisation lies at 38° from a and the last along b, 90° apart.", "Up to 15 eV, the mean ε₂, smoothed by 0.1 eV, has peaks of 1.3 at 9.4 eV, 2.3 at 11.5 eV and 2.4 at 13.8 eV.", "Spin–orbit coupling, which is left out, narrows the band gap by 0.09 eV, but hardly changes the least direct one."]}, "run_times": {"this_property": ["HSE06 single point with band energies (18 atoms, 18 k-points, bands at 6 k-points): 25 s on 32 vCPUs (Intel Xeon).", "r²SCAN single point with independent-particle optics, 2 runs (18 atoms, 60 k-points): 45 s (1 k-point for the optics, 67 empty bands) and 9.1 min (93 empty bands, k·p interpolation between the k-points) on 4 vCPUs (AMD EPYC).", "Together these used 53 vCPU-minutes."]}}